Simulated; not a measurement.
{"formula": "AgAs2O6", "space_group": "C2/m", "property": "orbital make-up of the electronic states", "method": {"name": "r²SCAN, with Löwdin's projections of the states", "program": "our DFT code", "known_error": "In our tests on 61 crystals, our DFT code and VASP agreed within 0.05 eV on a centre and 1 point on a share nine times in ten, but another choice of orbitals often changes a share by 10 to 60% of itself, and typically moves a centre by 0.1 eV, or by 0.3 for an early metal's d and 0.7 for a metal's p."}, "notes": ["Our DFT code projects the states on free atoms' orbitals, made orthogonal by Löwdin's method, and our own script averages over energy, so counts and shares are approximate.", "A shell's centre is the mean energy of the middle 80% of its filled states, over all its element's atoms, and its marks are the means around their 10% and 90% points. Its count includes its share of the bonds, so a formally empty shell has one too.", "What a shell has below the lowest energy that is counted, as in the 2s bands of N, O and F, is left out, so its count can be short.", "Energies are from the valence-band top, and states are counted down to −12 eV, or −17 for As 4s. A shell may have gaps between its marks, so its centre is a mean and needn't be a level. Weight in a distant band can pull a mark far out, and the centre too.", "The shares of the highest filled and the lowest empty state are means over any states that are degenerate with them. Those within 0.3 eV can differ, since a flatter band nearby can outweigh that state.", "The rest of the states lies in shells that aren't named, such as most elements' outer s, or in no orbital, as between the atoms. Most metals' empty p shells aren't projected on, so their neighbours' counts and shares take in part of that weight.", "The remaining notes are on the crystal's structure and ground state.", "r²SCAN can choose the wrong magnetic order, or give one to a crystal that really has none."], "caution": "The crystal's structure or ground state is in some doubt; see the notes after the results.", "structure": {"cell": {"a": 4.834, "b": 8.463, "c": 4.86, "beta": 95.47}, "sites": [["Ag", "2a", 0, 0, 0], ["As", "4h", 0, 0.3299, 0.5], ["O", "4i", 0.3567, 0, 0.2917], ["O", "8j", 0.2088, 0.1877, 0.7113]], "relaxed_in": "r²SCAN", "starting_structure": "a calculated one, made by putting other elements into a structure from the Materials Project or the Crystallography Open Database and relaxing it with the learned potential PET-OMat"}, "values": {"filled_shells": {"Ag 4d": {"electrons_per_atom": 9.4, "centre_eV": -2.73, "lower_mark_eV": -4.7, "upper_mark_eV": -0.8}, "As 4s": {"electrons_per_atom": 0.7, "centre_eV": -10.36, "lower_mark_eV": -12.1, "upper_mark_eV": -7.8}, "As 4p": {"electrons_per_atom": 1.2, "centre_eV": -6.21, "lower_mark_eV": -7.7, "upper_mark_eV": -3.7}, "O 2p": {"electrons_per_atom": 4.9, "centre_eV": -3.52, "lower_mark_eV": -7.4, "upper_mark_eV": -1.1}}, "shares_within_0.3_eV_of_the_valence_band_top_percent": {"O 2p": 54, "Ag 4d": 42, "the rest": 3}, "shares_within_0.3_eV_of_the_conduction_band_bottom_percent": {"Ag 4d": 51, "O 2p": 41, "As 4p": 1, "As 4s": 1, "the rest": 7}, "shares_of_the_highest_filled_state_percent": {"O 2p": 56, "Ag 4d": 41, "the rest": 3}, "shares_of_the_lowest_empty_state_percent": {"Ag 4d": 55, "O 2p": 34, "As 4p": 1, "the rest": 9}}, "ground_state": {"method": "r²SCAN", "program": "our DFT code", "energy_above_hull_meV_per_atom": 7, "magnetic_order": "antiferromagnetic", "kind_of_order_is_decided_in_this_method": false}, "notes_on_the_results": {"notes": ["The remaining notes are on the crystal's structure and ground state.", "The crystal's relaxation began in space group P-31m with 9 atoms in the primitive cell, and didn't keep that symmetry.", "The crystal lies 7 meV per atom above another structure of this formula, one from our own calculations in space group C2/c.", "The magnetic order is undecided, since the states that were compared may fill their orbitals differently.", "Against the structure on which the magnetic orders were first compared, the lowest one's relaxation strains the crystal by up to 5.0% and shifts atoms by up to 0.10 Å.", "Without a U, the gap in r²SCAN of a compound with moments on an open d shell can be several times too narrow."]}, "run_times": {"this_property": ["Our DFT code, r²SCAN single point with density of states (18 atoms, 175 k-points, 1,053-point k-mesh for the density of states, spin-polarised): 33 s on 16 vCPUs (AMD EPYC)."]}}